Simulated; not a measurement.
{"material": "amorphous In₅₇Ga₃₃Zn₁₀ oxide", "nominal_atomic_percent": {"Ga": 13.47, "In": 23.27, "O": 59.18, "Zn": 4.08}, "how_its_cells_were_made": "The learned potential PET-MAD-S 1.6 cooled 6 melts of about 100 atoms (starting temperature 2900 to 3500 K) at 64 to 78 K/ps, with its pressure corrected to DFT's, to 45% of their starting temperature, and then to 300 K in a few ps. VASP, in r²SCAN+rVV10 without spin, then relaxed each glass's atoms and volume at 0 K. Springs kept the hot anions from pairing. So fast a quench leaves more disorder than a real glass has, and the composition may really crystallise or unmix.", "cells": 6, "density": {"method": "The volume that VASP's r²SCAN+rVV10 gave after the learned potential's quench.", "known_error": "It was 4% from the measured density (root mean square) in 45 oxide glasses and dense films.", "g_per_cm3": 6.25}, "thermal_conductivity": {"method": "Calculated by the harmonic theory of Allen and Feldman, in r²SCAN+rVV10 without spin, by our plane-wave PAW DFT code. That relaxed each cell's atoms again at its volume, to 0.003 eV/Å, and found its force constants by perturbation theory, at 500 eV and Γ. They were interpolated to 4×4×4 wavevectors, with the long-ranged forces of the Born charges. A mode's diffusivity sums its couplings to the others by the heat flux, and we gave that sum's delta function a Gaussian's standard deviation of 0.97 to 1 meV, which is four spacings of the lower half of the modes. The modes have Bose–Einstein statistics, and the structure is frozen at every temperature. Anharmonicity, the long free paths of sound waves, any electrons' heat and a film's interfaces are left out.", "known_error": "It usually reads low, and it failed its check on films. For about 55 bulk oxide glasses at room temperature, it gave a median 0.8 of the measured value, and 0.65 to 1.1 for eight in ten. About a quarter of those were measured as diffusivities, which we multiplied by our own heat capacities. For 19 oxide and nitride films the median was 0.8 too, but that range was 0.5 to 1.6, and it predicted the changes between one laboratory's films no better than assuming none. In–Zn and In–Ga–Zn oxides read 0.45 to 0.75, and no oxide of Hf or Zr could be checked. Other temperatures are nearly unchecked, and the cold values can be much lower still, as Si₃N₄'s was at 100 K.", "numerical_tests": "In tests on three to fourteen oxide cells each, other k-points, a higher cutoff or HSE06 moved the value at 300 K by under 2%. Twice the atoms moved Al₂O₃'s by 2%, and SiO₂'s by −1 ± 8%. VASP's force constants, with our own sum, agreed within 3% in two cells.", "cautions": ["Some of these results are doubtful; see the notes after them."], "at_300_k_w_per_m_k": 0.768, "its_standard_error_over_the_cells": 0.01, "by_cell_at_300_k_w_per_m_k": {"1": 0.743, "2": 0.792, "3": 0.747, "4": 0.731, "5": 0.781, "6": 0.815}, "thermal_diffusivity_at_300_k_mm2_per_s": 0.305, "by_temperature_w_per_m_k": {"100 K": 0.443, "150 K": 0.575, "200 K": 0.664, "250 K": 0.726, "300 K": 0.768, "400 K": 0.82, "500 K": 0.847, "600 K": 0.864}, "notes_on_the_results": {"cautions": ["In cell 6, the Bragg reflections are near or over our limit for a glass, so there may be some crystalline order."]}}, "minimum_thermal_conductivity": {"method": "Cahill and Pohl's formula, for comparison, with the speeds of sound from Voigt's averages of VASP's r²SCAN+rVV10 elastic constants. For those a learned potential proposed how the ions follow a strain.", "known_error": "For about 75 oxides and nitrides, the value at 300 K was a median 1.0 times the measured one, and 0.7 to 1.6 for eight in ten. Such cells' Young's moduli average about a fifth under the measured ones, so the speeds are probably a tenth low.", "longitudinal_and_transverse_speeds_km_per_s": [4.88, 2.47], "at_300_k_w_per_m_k": 0.9, "at_high_temperature_w_per_m_k": 1.0}, "thermodynamics": {"method": "Our harmonic sums over the same r²SCAN+rVV10 modes of our DFT code, at constant volume.", "known_error": "They weren't checked against measurements. They leave out anharmonicity, expansion, the glass transition and the configurational entropy.", "heat_capacity_j_per_g_k": {"100 K": 0.181, "150 K": 0.262, "200 K": 0.324, "250 K": 0.37, "300 K": 0.403, "400 K": 0.444, "500 K": 0.467, "600 K": 0.481}, "vibrational_entropy_at_300_k_j_per_k_and_mole_of_atoms": 21.7, "zero_point_energy_mev_per_atom": 63.4}, "vibrations": {"method": "Our sums over the same harmonic r²SCAN+rVV10 modes and Allen–Feldman diffusivities of our DFT code, with the cells pooled. A participation ratio is 1 where all atoms share a mode's energy equally.", "known_error": "They weren't checked against measurements. In four cells of various glasses, VASP's wavenumbers agreed within about 5 cm⁻¹ (root mean square). So small a cell describes the lowest band poorly, and overstates a localised mode's participation ratio.", "columns": ["per cent of the modes", "their mean diffusivity in mm²/s", "per cent of the conductivity at 300 K", "their mean participation ratio at Γ", "per cent of the infrared intensity at Γ, by the Born charges of every cell"], "by_wavenumber_per_cm": {"0 to 50": [2.0, 0.826, 6.9, 0.19, 0.3], "50 to 100": [9.2, 0.473, 18.1, 0.29, 1.3], "100 to 150": [11.9, 0.401, 19.6, 0.32, 2.4], "150 to 200": [10.1, 0.362, 14.5, 0.38, 4.4], "200 to 250": [8.6, 0.277, 9.1, 0.38, 5.2], "250 to 300": [7.5, 0.202, 5.5, 0.35, 7.7], "300 to 350": [6.9, 0.205, 4.9, 0.31, 8.5], "350 to 400": [5.7, 0.213, 4.0, 0.26, 11.8], "400 to 450": [5.7, 0.221, 3.8, 0.23, 14.8], "450 to 500": [6.2, 0.243, 4.2, 0.25, 13.3], "500 to 550": [5.9, 0.22, 3.3, 0.24, 9.0], "550 to 600": [5.8, 0.203, 2.7, 0.21, 6.8], "600 to 650": [5.2, 0.17, 1.9, 0.18, 6.6], "650 to 700": [4.6, 0.143, 1.2, 0.14, 4.3], "700 to 750": [3.0, 0.078, 0.4, 0.08, 2.0], "750 to 800": [1.8, 0.031, 0.1, 0.03, 1.5], "800 to 850": [0.1, 0.003, 0.0, 0.02, 0.0]}}, "dielectric_response": {"method": "Perturbation theory in r²SCAN+rVV10 by our DFT code, on a shifted 2×2×2 mesh, with the ions' part from the harmonic modes at Γ. One soft mode can dominate that part in a cell, so these are medians over every cell.", "known_error": "These weren't themselves checked against measurements. In 356 oxide cells both constants were a median 2% above those of a method in VASP, whose static constant erred by about 25% against measured oxides. That one was 1.6 to 1.8 times too high for five of nine films with much La or Zr, and only 0.4 to 0.6 of the four highest measured constants, those of Nb₂O₅, SrTa₂O₆, LaLuO₃ and a bismuth borate.", "electronic_dielectric_constant": 4.18, "static_dielectric_constant": 14.8, "mean_born_charges_e": {"Ga": 2.94, "In": 3.23, "O": -2.09, "Zn": 2.15}}, "run_times": ["r²SCAN+rVV10 relaxation, perturbation theory with a field and Allen–Feldman sums in our DFT code, 6 runs (98 to 103 atoms): 613 to 761 s each on 16 vCPUs (AMD EPYC)."]}